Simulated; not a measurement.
{"series": "Responses to fields and strains: AlN with n Ca on cation sites and n Zr on cation sites, in a cell of 48 formula units, as a film at 0% strain", "what_changes": "the number n", "about": "These values are gathered from the members' own records, and the series may have further members that aren't given here. A pair of members is compared in the methods that have both. The methods disagree on it if two put it in opposite orders, each by more than any stated margin, and it's otherwise too close to tell if one is within that margin. Signs are counted likewise. A percentage is null where the mean size is within the margin. Agreement between methods doesn't show that they're right.", "quantities": [{"quantity": "the wurtzite phase's static permittivity along c", "methods_and_checks": ["DFT, for one domain at 0 K, from structures that the learned potential PET-MAD proposed. Each functional has its own relaxations. Against measurements, the static permittivity of stress-free cells in r²SCAN+rVV10 had errors of −35 to +15% (9 values) in AlN and its alloys."], "members": [{"member": "n = 0 (Al48N48)", "r²SCAN+rVV10": 9.15, "r²SCAN": 9.17, "PBEsol": 9.8, "LDA": 9.53}, {"member": "n = 4 (Al40Ca4Zr4N48)", "r²SCAN+rVV10": 11.29, "r²SCAN": 11.33, "PBEsol": 12.11, "LDA": 11.83}, {"member": "n = 8 (Al32Ca8Zr8N48)", "r²SCAN+rVV10": 13.37, "r²SCAN": 13.72, "PBEsol": 14.15, "LDA": 13.76}], "agreement": {"margin": 0.05, "all methods": {"on_each_member's_sign": {"agree": 3, "disagree": 0}, "on_each_pair's_order": {"agree": 3, "disagree": 0}}, "r²SCAN against r²SCAN+rVV10": {"on_each_member's_sign": {"agree": 3, "disagree": 0}, "on_each_pair's_order": {"agree": 3, "disagree": 0}, "mean_difference": 0.137, "mean_absolute_difference_as_percent_of_the_mean_size": 1.2, "mean_absolute_difference_in_changes_between_members_as_percent_of_their_mean_size": 7.8}, "PBEsol against r²SCAN+rVV10": {"on_each_member's_sign": {"agree": 3, "disagree": 0}, "on_each_pair's_order": {"agree": 3, "disagree": 0}, "mean_difference": 0.75, "mean_absolute_difference_as_percent_of_the_mean_size": 6.7, "mean_absolute_difference_in_changes_between_members_as_percent_of_their_mean_size": 4.0}, "LDA against r²SCAN+rVV10": {"on_each_member's_sign": {"agree": 3, "disagree": 0}, "on_each_pair's_order": {"agree": 3, "disagree": 0}, "mean_difference": 0.437, "mean_absolute_difference_as_percent_of_the_mean_size": 3.9, "mean_absolute_difference_in_changes_between_members_as_percent_of_their_mean_size": 3.8}}}, {"quantity": "the wurtzite phase's e33, in C/m²", "methods_and_checks": ["DFT, for one domain at 0 K, from structures that the learned potential PET-MAD proposed. Each functional has its own relaxations. Against measurements, the constants e of stress-free cells in r²SCAN+rVV10 had errors of −13 to +24% (14 values) in AlN and its alloys."], "members": [{"member": "n = 0 (Al48N48)", "r²SCAN+rVV10": 1.51, "r²SCAN": 1.47, "PBEsol": 1.59, "LDA": 1.65}, {"member": "n = 4 (Al40Ca4Zr4N48)", "r²SCAN+rVV10": 1.73, "r²SCAN": 1.68, "PBEsol": 1.84, "LDA": 1.93}, {"member": "n = 8 (Al32Ca8Zr8N48)", "r²SCAN+rVV10": 1.8, "r²SCAN": 1.67, "PBEsol": 1.93, "LDA": 2.08}], "agreement": {"margin": 0.015, "all methods": {"on_each_member's_sign": {"agree": 3, "disagree": 0}, "on_each_pair's_order": {"agree": 2, "disagree": 0, "too_close_to_tell": 1}}, "r²SCAN against r²SCAN+rVV10": {"on_each_member's_sign": {"agree": 3, "disagree": 0}, "on_each_pair's_order": {"agree": 2, "disagree": 0, "too_close_to_tell": 1}, "mean_difference": -0.0733, "mean_absolute_difference_as_percent_of_the_mean_size": 4.4, "mean_absolute_difference_in_changes_between_members_as_percent_of_their_mean_size": 31.0}, "PBEsol against r²SCAN+rVV10": {"on_each_member's_sign": {"agree": 3, "disagree": 0}, "on_each_pair's_order": {"agree": 3, "disagree": 0}, "mean_difference": 0.107, "mean_absolute_difference_as_percent_of_the_mean_size": 6.3, "mean_absolute_difference_in_changes_between_members_as_percent_of_their_mean_size": 17.2}, "LDA against r²SCAN+rVV10": {"on_each_member's_sign": {"agree": 3, "disagree": 0}, "on_each_pair's_order": {"agree": 3, "disagree": 0}, "mean_difference": 0.207, "mean_absolute_difference_as_percent_of_the_mean_size": 12.3, "mean_absolute_difference_in_changes_between_members_as_percent_of_their_mean_size": 48.3}}}, {"quantity": "the wurtzite phase's d33 with its plane clamped, in pm/V", "methods_and_checks": ["DFT, for one domain at 0 K, from structures that the learned potential PET-MAD proposed. Each functional has its own relaxations. Against measurements, the constants d of stress-free cells in r²SCAN+rVV10 had errors of −22 to +28% (9 values) in AlN and its alloys."], "members": [{"member": "n = 0 (Al48N48)", "r²SCAN+rVV10": 3.93, "r²SCAN": 3.82, "PBEsol": 4.48, "LDA": 4.44}, {"member": "n = 4 (Al40Ca4Zr4N48)", "r²SCAN+rVV10": 6.02, "r²SCAN": 5.82, "PBEsol": 7.0, "LDA": 7.06}, {"member": "n = 8 (Al32Ca8Zr8N48)", "r²SCAN+rVV10": 8.17, "r²SCAN": 7.58, "PBEsol": 9.6, "LDA": 10.07}], "agreement": {"margin": 0.05, "all methods": {"on_each_member's_sign": {"agree": 3, "disagree": 0}, "on_each_pair's_order": {"agree": 3, "disagree": 0}}, "r²SCAN against r²SCAN+rVV10": {"on_each_member's_sign": {"agree": 3, "disagree": 0}, "on_each_pair's_order": {"agree": 3, "disagree": 0}, "mean_difference": -0.3, "mean_absolute_difference_as_percent_of_the_mean_size": 5.0, "mean_absolute_difference_in_changes_between_members_as_percent_of_their_mean_size": 11.3}, "PBEsol against r²SCAN+rVV10": {"on_each_member's_sign": {"agree": 3, "disagree": 0}, "on_each_pair's_order": {"agree": 3, "disagree": 0}, "mean_difference": 0.987, "mean_absolute_difference_as_percent_of_the_mean_size": 16.3, "mean_absolute_difference_in_changes_between_members_as_percent_of_their_mean_size": 20.8}, "LDA against r²SCAN+rVV10": {"on_each_member's_sign": {"agree": 3, "disagree": 0}, "on_each_pair's_order": {"agree": 3, "disagree": 0}, "mean_difference": 1.15, "mean_absolute_difference_as_percent_of_the_mean_size": 19.0, "mean_absolute_difference_in_changes_between_members_as_percent_of_their_mean_size": 32.8}}}, {"quantity": "the wurtzite phase's thickness coupling kt², in %", "methods_and_checks": ["DFT, for one domain at 0 K, from structures that the learned potential PET-MAD proposed. Each functional has its own relaxations. Against measurements, the coupling of stress-free cells in r²SCAN+rVV10 had errors of −4 to +94% (7 values) in AlN and its alloys."], "members": [{"member": "n = 0 (Al48N48)", "r²SCAN+rVV10": 6.8, "r²SCAN": 6.5, "PBEsol": 7.6, "LDA": 8.0}, {"member": "n = 4 (Al40Ca4Zr4N48)", "r²SCAN+rVV10": 9.5, "r²SCAN": 8.9, "PBEsol": 10.7, "LDA": 11.5}, {"member": "n = 8 (Al32Ca8Zr8N48)", "r²SCAN+rVV10": 11.0, "r²SCAN": 9.4, "PBEsol": 12.9, "LDA": 14.7}], "agreement": {"margin": 0.15, "all methods": {"on_each_member's_sign": {"agree": 3, "disagree": 0}, "on_each_pair's_order": {"agree": 3, "disagree": 0}}, "r²SCAN against r²SCAN+rVV10": {"on_each_member's_sign": {"agree": 3, "disagree": 0}, "on_each_pair's_order": {"agree": 3, "disagree": 0}, "mean_difference": -0.833, "mean_absolute_difference_as_percent_of_the_mean_size": 9.2, "mean_absolute_difference_in_changes_between_members_as_percent_of_their_mean_size": 31.0}, "PBEsol against r²SCAN+rVV10": {"on_each_member's_sign": {"agree": 3, "disagree": 0}, "on_each_pair's_order": {"agree": 3, "disagree": 0}, "mean_difference": 1.3, "mean_absolute_difference_as_percent_of_the_mean_size": 14.3, "mean_absolute_difference_in_changes_between_members_as_percent_of_their_mean_size": 26.2}, "LDA against r²SCAN+rVV10": {"on_each_member's_sign": {"agree": 3, "disagree": 0}, "on_each_pair's_order": {"agree": 3, "disagree": 0}, "mean_difference": 2.3, "mean_absolute_difference_as_percent_of_the_mean_size": 25.3, "mean_absolute_difference_in_changes_between_members_as_percent_of_their_mean_size": 59.5}}}, {"quantity": "the wurtzite phase's C33, in GPa", "methods_and_checks": ["DFT, for one domain at 0 K, from structures that the learned potential PET-MAD proposed. Each functional has its own relaxations. Against measurements, the stiffness of stress-free cells in r²SCAN+rVV10 had errors of −16 to +14% (19 values) in AlN and its alloys."], "members": [{"member": "n = 0 (Al48N48)", "r²SCAN+rVV10": 384.0, "r²SCAN": 384.0, "PBEsol": 354.0, "LDA": 371.0}, {"member": "n = 4 (Al40Ca4Zr4N48)", "r²SCAN+rVV10": 288.0, "r²SCAN": 288.0, "PBEsol": 263.0, "LDA": 274.0}, {"member": "n = 8 (Al32Ca8Zr8N48)", "r²SCAN+rVV10": 220.0, "r²SCAN": 220.0, "PBEsol": 201.0, "LDA": 207.0}], "agreement": {"margin": 1.5, "all methods": {"on_each_member's_sign": {"agree": 3, "disagree": 0}, "on_each_pair's_order": {"agree": 3, "disagree": 0}}, "r²SCAN against r²SCAN+rVV10": {"on_each_member's_sign": {"agree": 3, "disagree": 0}, "on_each_pair's_order": {"agree": 3, "disagree": 0}, "mean_difference": 0.0, "mean_absolute_difference_as_percent_of_the_mean_size": 0.0, "mean_absolute_difference_in_changes_between_members_as_percent_of_their_mean_size": 0.0}, "PBEsol against r²SCAN+rVV10": {"on_each_member's_sign": {"agree": 3, "disagree": 0}, "on_each_pair's_order": {"agree": 3, "disagree": 0}, "mean_difference": -24.7, "mean_absolute_difference_as_percent_of_the_mean_size": 8.3, "mean_absolute_difference_in_changes_between_members_as_percent_of_their_mean_size": 6.7}, "LDA against r²SCAN+rVV10": {"on_each_member's_sign": {"agree": 3, "disagree": 0}, "on_each_pair's_order": {"agree": 3, "disagree": 0}, "mean_difference": -13.3, "mean_absolute_difference_as_percent_of_the_mean_size": 4.5, "mean_absolute_difference_in_changes_between_members_as_percent_of_their_mean_size": 0.6}}}]}